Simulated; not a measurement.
{"formula": "MgAg2Ga3", "space_group": "Pmc2_1", "property": "Bader charges", "method": {"name": "r²SCAN, with Bader's analysis of the density", "program": "our DFT code", "known_error": "In our tests on over 100 crystals, our DFT code's and VASP's mean charges of an element differed by 0.01 e in the median, and by about 0.3 e at most, in perchlorates, where our DFT code's match a calculation with all the electrons."}, "notes": ["Sites are numbered by element in the order of the structure's list, and are given only where an element's atoms differ by 0.05 e or more.", "A Bader charge is not an oxidation state: in a salt it's usually smaller, and in an alloy it also counts how the atoms share the space.", "Our own script averages the atoms' charges, and gives any maximum of the density on a bond between two like atoms of a non-metal or metalloid to those atoms.", "Electrons between the atoms, as in an electride, count as an atom's unless the density has a maximum there."], "values": {"mean_charges_e": {"Mg": 1.56, "Ag": -0.41, "Ga": -0.25}, "charges_of_unlike_sites_e": {"Ag1": -0.63, "Ag2": -0.19, "Ga1": 0.05, "Ga2": -0.58, "Ga3": -0.21}, "mean_basin_volumes_Å3": {"Mg": 6.4, "Ag": 20.1, "Ga": 19.9}}, "structure": {"cell": {"a": 4.433, "b": 9.329, "c": 5.139}, "sites": [["Mg", "2a", 0, 0.0961, 0], ["Ag", "2a", 0, 0.2329, 0.4947], ["Ag", "2b", 0.5, 0.4148, 0.6669], ["Ga", "2a", 0, 0.4274, 0.9915], ["Ga", "2b", 0.5, 0.0891, 0.6441], ["Ga", "2b", 0.5, 0.2715, 0.1738]], "relaxed_in": "r²SCAN", "starting_structure": "a calculated one from the Alexandria database"}, "ground_state": {"method": "r²SCAN", "program": "our DFT code", "energy_above_hull_meV_per_atom": 94, "magnetic_order": "none"}, "run_times": {"this_property": ["Our DFT code, r²SCAN single point with Bader charges (12 atoms, 432 k-points): 19 s on 16 vCPUs (Intel Xeon)."]}}